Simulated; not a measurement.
{"defect": "interstitial O", "place": "7.3 Å from the electrode's outer plane at interface 1, in the amorphous SiO₂", "stack": "amorphous SiO₂ between Mo(110) electrodes with 1.8 more O per nm²", "series": ["Interstitial O, in a stack of amorphous SiO₂ between Mo(110) electrodes with 1.8 more O per nm², by its depth"], "model": "The clean cell has 210 atoms and an area of 112 Å², with sides of 10.3 and 10.9 Å. It repeats the electrode and the oxide with no vacuum, so it's a shorted capacitor with two interfaces, whose outer planes of metal are 19.5 Å apart. The electrode is 5 atomic planes of bcc Mo(110). It has r²SCAN's lattice. The oxide has 2 O atoms beyond its formula for each interface. The learned potential PET-MAD melted the oxide and cooled it over 19 ps to its bulk's density, with springs that kept the electrode whole, the silica fully bonded and the layers from mixing. r²SCAN took the lowest of 2 such stacks, tried 14 local disturbances on it (none of the last round lowered it by over 0.06 eV), and relaxed its atoms and period. It is one model, and a real interface has many structures. A barrier comes from a straight line through the oxide's inner potentials, extended towards the metal, though in a glass they can bend. ", "method": "Plane-wave PAW DFT, with waves that fade out about a cutoff of 510 eV and end at 561, a shifted 2×2×1 k-mesh and 0.2 eV of Gaussian smearing, extrapolated to none. The meta-GGA r²SCAN and the screened hybrid HSE06 each relaxed all the atoms, and the meta-GGA LAK is a single point on r²SCAN's structures. Each functional's last run had a search for lower electronic states, and a free spin unless a note says otherwise. A hybrid gives the oxide the widest gap of these, and is the least suited to the metal. The learned potential PET-MAD relaxed 37 starts at this site. r²SCAN relaxed 4 of the resulting forms, and then the lowest with its ions moved as for a higher and a lower charge. HSE06 began from r²SCAN's lowest, from any near rival of another charge, and with those moves if a level lay near the Fermi level. Before r²SCAN's lowest form was chosen, another learned potential relaxed 64 distortions of the best so far, and r²SCAN relaxed 2 of the new forms that it gave. The lattice is the clean stack's. Every formation energy includes r²SCAN's step to a 4×4×1 mesh, which is −0.03 eV. The oxide's band edges are its bulk's in the same functional, lined up by the potential at its inner atoms. A glass's lie in the tails of its bands. The cell is neutral, so any charge on the defect comes from the electrodes, whose Fermi level sets it. Every value is for this cell's 8.9 × 10¹³ defects per cm², with no correction to a lone defect. Inside the oxide that density favours smaller charges, lowers a positive defect's levels and raises a negative one's. No value has vibrations or temperature.", "known_errors": "Against 10 measured barriers for electrons, in stacks with stoichiometric interfaces, HSE06 was 1.34 eV off on average (42% of their size), mostly too low. That failed our check, as it did no better between like cases than predicting no change. Against 8 measured barriers for electrons, in stacks with oxidised interfaces, HSE06 was 0.80 eV off on average (25% of their size), mostly too low. That failed our check, as it did no better between like cases than predicting no change. A defect's shift of the barrier had the measured sign in 9 of 9 cases in HSE06, as a median over sites, though 7 of those medians were under 0.1 eV. No formation energy or size of a shift was checked. Where this model's barriers differ from a real gate's, a defect inside the oxide can take another charge there, and its energy differs by about its charge times that. In r²SCAN, doubling the cell's area (at one k-point) lowered the formation energies of charged defects inside the oxide by 0.07 to 0.21 eV in HfO₂ (four cases, averaging 3.5% of their mean size) and by 0.4 to 0.5 eV in SiO₂ (three, 23%). It moved two in amorphous Al₂O₃ by −0.1 and +0.7 eV, the second of which had rebuilt the small cell's glass, and two at an interface by up to 0.06 eV. A harder search, from other random starts, agreed within 0.02 eV in 22 of 23 sampled cases, and lowered one O vacancy in a glass by 1.4 eV (23%). Both used only PET-MAD. Further starts from another learned potential lowered 5 of 50 cases by over 0.1 eV, by a median of 0.4 eV (19%) and up to 4.8, and the method says whether this case had those. No search annealed, so a lower form can still be missed, above all in a glass.", "notes": ["In r²SCAN O155 has left its site, 8.5 Å from the electrode's outer plane at interface 1, in the amorphous SiO₂, for a place 1.8 Å away and 8.4 Å from the electrode's outer plane at interface 1, in the amorphous SiO₂. So the values are of the defect together with that rearrangement.", "It's only metastable here: a relaxation in which the atom left this region gave a lower formation energy, of about 0.21 eV in HSE06.", "In r²SCAN the bonding also changed over 5 Å from the defect (Mo7–O154, Mo11–O122 and Mo76–O193), which is particular to this model, and the bands' shifts include that dipole.", "By a continuum model that is good to about a factor of two, with a charge of −1 its periodic copies raise the formation energy by roughly 0.2 eV, against a lone defect's between the same electrodes.", "Only places within 3 to 4 Å of one void were tried, and in a glass a search from 1 Å away has ended half an eV apart.", "In LAK and r²SCAN a level near it lies at the Fermi level and is partly filled, so its charge there isn't a whole one, and depends on the smearing and on this density of defects."], "conventions": "A formation energy exchanges atoms with O₂ molecules. Edges and peaks count from the Fermi level, and the near atoms' places from the defect, with z rising through the oxide from interface 1 to 2. The barrier runs from the Fermi level to the oxide's conduction edge, and HSE06's is for its own relaxed stack. The bands' shift fades towards a far electrode because the two are shorted. A peak is one in the density of Kohn–Sham states on the oxide's atoms near the defect, between −5 and +2.8 eV, and isn't a charge transition level. An orbital of both spins that lay wholly on those atoms would count as two states. The defect's charge state counts from the clean site, and is inferred from the count of electrons, the spin and the electrode's gain of Bader electrons, where those agree. Other charge states are given if they were found within 0.7 eV in r²SCAN, or 0.35 in HSE06. The electrode's gain is a tenth to four fifths of the charge, since the oxide's polarisation offsets part of it, and its outer layer can take part.", "formation_energy_eV": {"HSE06": 0.43}, "inferred_charge_state": {"HSE06": "−1", "LAK": "not clear", "r²SCAN": "not clear"}, "other_charge_states_found_eV_higher": {"LAK": {"−1": 0.65}, "r²SCAN": {"−1": 0.5}}, "electron_barrier_of_the_clean_interface_eV": {"HSE06": 2.97, "LAK": 2.46, "r²SCAN": 2.7}, "agreement_of_the_functionals": {"formation_energy": "opposite signs, with a spread of 0.52 eV, or 289% of its mean size"}, "relaxed_structure": {"HSE06": {"place": "7.6 Å from the electrode's outer plane at interface 1, in the amorphous SiO₂", "bonds_angstrom": {"O211": {"Si131": 1.65}}, "new_bonds_between_host_atoms_angstrom": {"O155–Si184": 1.75}, "broken_bonds_angstrom": {"Si131–O155": 2.98}, "largest_move_of_a_host_atom_angstrom": {"within 5 Å": 1.37, "beyond": 0.32}, "near_atoms_angstrom": {"O211": [0.0, 0.0, 0.0], "Si131": [-0.1, -1.34, 0.95], "O103": [1.43, -1.3, 1.55], "O129": [-0.53, -2.66, 0.09], "O155": [-2.7, 0.04, 0.52], "O113": [-1.19, -1.28, 2.15], "O192": [-2.25, 1.04, -1.52], "Si81": [-2.52, -0.34, 2.02], "O196": [2.04, 1.22, 2.3], "O118": [-0.26, 1.51, -3.09], "Si89": [2.22, -0.36, 2.62], "Si144": [-1.58, 2.17, -2.4], "O166": [-2.13, 0.96, 2.89], "Si184": [-3.68, 0.89, -0.66], "Si116": [-1.87, -3.57, -0.1], "O120": [-1.26, 3.52, -1.55], "O101": [-3.11, -2.73, -0.68]}}, "r²SCAN": {"bonds_angstrom": {"O211": {"Si131": 1.6}}, "new_bonds_between_host_atoms_angstrom": {"Mo7–O154": 2.25, "Mo11–O122": 2.44, "Mo76–O193": 2.48, "O155–Si184": 1.71}, "broken_bonds_angstrom": {"Si131–O155": 3.38}, "largest_move_of_a_host_atom_angstrom": {"within 5 Å": 1.79, "beyond": 0.68}}}, "other_minima_without_the_electronic_search": {"HSE06": [{"eV_higher": 0.22, "bonded_to": "one Si", "spin_in_the_oxide_muB": 1.0}], "r²SCAN": [{"eV_higher": 0.36, "bonded_to": "one Si", "spin_in_the_oxide_muB": 1.0}, {"eV_higher": 0.5, "bonded_to": "one Si", "spin_in_the_oxide_muB": 1.0}, {"eV_higher": 1.28, "bonded_to": "one O and one Si"}, {"eV_higher": 1.51, "bonded_to": "one O and one Si"}]}, "electrons": {"HSE06": {"oxide_edges_nearest_the_defect_in_the_clean_stack_eV": {"valence": -4.57, "conduction": 2.9}, "those_edges_as_the_layer_of_defects_shifts_them_eV": {"valence": -3.52, "conduction": 3.95}, "peaks_that_it_adds_in_that_gap": [{"eV": -3.14, "state": "filled", "states_on_the_near_atoms": 3.1, "mostly_on": ["O155", "O192", "O211"]}, {"eV": -2.48, "state": "filled", "states_on_the_near_atoms": 1.9, "mostly_on": ["O155", "O192"]}, {"eV": 0.66, "state": "empty", "states_on_the_near_atoms": 1.0, "mostly_on": ["O211"]}], "bader_electrons_gained_by_the_electrode": -0.38, "bader_charges": {"O211": -0.88, "Si131": 3.31}, "their_changes_from_the_clean_stack": {"Si131": 0.0}, "spin_on_the_near_atoms_muB": 1.0, "shift_of_the_oxide's_bands_eV_by_distance_from_that_interface": {"4 Å": 0.37, "7 Å": 1.04, "10 Å": 1.01, "13 Å": 0.54, "16 Å": 0.24}}, "LAK": {"oxide_edges_nearest_the_defect_in_the_clean_stack_eV": {"valence": -3.81, "conduction": 2.41}, "those_edges_as_the_layer_of_defects_shifts_them_eV": {"valence": -2.38, "conduction": 3.84}, "peaks_that_it_adds_in_that_gap": [{"eV": -1.86, "state": "filled", "states_on_the_near_atoms": 1.7, "mostly_on": ["O155", "O192", "O211"]}, {"eV": -1.34, "state": "filled", "states_on_the_near_atoms": 4.1, "mostly_on": ["O155", "O211", "O192"]}, {"eV": 0.05, "state": "at the Fermi level", "states_on_the_near_atoms": 1.0, "mostly_on": ["O211"]}], "bader_electrons_gained_by_the_electrode": -0.54, "bader_charges": {"O211": -1.18, "Si131": 3.35}, "their_changes_from_the_clean_stack": {"Si131": 0.0}, "spin_on_the_near_atoms_muB": 0.62, "shift_of_the_oxide's_bands_eV_by_distance_from_that_interface": {"4 Å": 0.49, "7 Å": 1.36, "10 Å": 1.36, "13 Å": 0.69, "16 Å": 0.31}}, "r²SCAN": {"oxide_edges_nearest_the_defect_in_the_clean_stack_eV": {"valence": -3.71, "conduction": 2.65}, "those_edges_as_the_layer_of_defects_shifts_them_eV": {"valence": -2.32, "conduction": 4.04}, "peaks_that_it_adds_in_that_gap": [{"eV": -1.82, "state": "filled", "states_on_the_near_atoms": 1.6, "mostly_on": ["O155", "O192", "O211"]}, {"eV": -1.31, "state": "filled", "states_on_the_near_atoms": 4.2, "mostly_on": ["O155", "O211", "O192"]}, {"eV": 0.06, "state": "at the Fermi level", "states_on_the_near_atoms": 1.0, "mostly_on": ["O211"]}], "bader_electrons_gained_by_the_electrode": -0.52, "bader_charges": {"O211": -1.15, "Si131": 3.32}, "their_changes_from_the_clean_stack": {"Si131": 0.0}, "spin_on_the_near_atoms_muB": 0.65, "shift_of_the_oxide's_bands_eV_by_distance_from_that_interface": {"4 Å": 0.47, "7 Å": 1.32, "10 Å": 1.32, "13 Å": 0.66, "16 Å": 0.3}}}, "run_times": ["search of the defect's forms with the learned potential PET-MAD (211 atoms): 478 s on 16 vCPUs (Intel Xeon).", "relaxation with r²SCAN, 6 runs (210 to 211 atoms): 91 to 3,400 s each on 16 vCPUs (AMD EPYC, Intel Xeon, Intel Xeon 6975P-C, Intel Xeon Platinum 8488C).", "single point with r²SCAN, 2 runs (210 atoms): 262 to 538 s each on 16 vCPUs (AMD EPYC).", "relaxation with r²SCAN, 4 runs (211 atoms): 25 to 47 s each on one H100.", "relaxations with a learned potential, and not DFT (211 atoms): 13 s on one shared H100.", "single point with r²SCAN, 2 runs (211 atoms): 29 to 31 s each on one H100.", "single point with r²SCAN (211 atoms): 869 s on 32 vCPUs (Intel Xeon).", "single point with HSE06, 2 runs (210 atoms): 164 to 191 s each on one H200.", "relaxation with HSE06, 6 runs (210 to 211 atoms): 43 to 184 s each on one H100.", "single point with HSE06, 2 runs (211 atoms): 140 to 181 s each on one H100.", "single point with LAK, 3 runs (210 to 211 atoms): 1,260 to 2,483 s each on 16 vCPUs (AMD EPYC, Intel Xeon 6975P-C, Intel Xeon Platinum 8375C)."]}